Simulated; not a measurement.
{"formula": "Sr2Mn(BO3)2", "space_group": "R-3m", "property": "band gap", "method": {"name": "HSE06, without phonons or spin–orbit coupling", "program": "dft"}, "notes": ["Whether the gap is direct is judged in the zone of the magnetic cell, which is twice as large as the crystal's primitive cell and folds its bands.", "Excitations within a partly filled d shell can absorb light far below this gap.", "The remaining notes are on the crystal's structure and ground state.", "r²SCAN+U can choose the wrong magnetic order, or give one to a crystal that really has none."], "caution": "The crystal's structure or ground state is in some doubt; see the notes after the results.", "values": {"band_gap_eV": 4.32, "gap_type": "direct", "least_direct_gap_eV": 4.32, "sizes_of_the_largest_moments_within_atomic_spheres_μB": {"Mn": 4.26}}, "structure": {"cell": {"a": 5.233, "c": 16.547}, "sites": [["Sr", "6c", 0, 0, 0.2174], ["Mn", "3a", 0, 0, 0], ["B", "6c", 0, 0, 0.4179], ["O", "18h", 0.1521, 0.8479, 0.5816]], "relaxed_in": "r²SCAN+U (U = 1.7 eV on Mn)", "starting_structure": "a calculated one from the Open Quantum Materials Database"}, "ground_state": {"method": "r²SCAN+U", "program": "dft", "energy_above_hull_meV_per_atom": 24, "band_gap_eV": 3.43, "magnetic_order": "antiferromagnetic"}, "notes_on_the_results": {"notes": ["The remaining notes are on the crystal's structure and ground state.", "The crystal lies 24 meV per atom above another structure of this formula, one from OQMD in space group C2/m."], "on_the_method": {"known_error": "We have no test on such salts of divalent manganese, and in our tests on ten ionic halides without moments, to which it gave 4 to 6 eV, HSE06 was 1.1 to 2.6 eV narrower than the measured band gap."}}, "run_times": {"this_property": ["HSE06 single point with band energies (22 atoms, 18 k-points, bands at 6 k-points, spin-polarised): 36 s on 16 vCPUs (AMD EPYC)."]}}